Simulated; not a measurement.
{"formula": "KLiSnF6", "space_group": "P-31c", "property": "spin–orbit splittings at the band edges", "method": {"name": "r²SCAN with spin–orbit coupling", "program": "dft", "known_error": "In our tests on 11 semiconductors with no atom heavier than tellurium, r²SCAN's split-off energies were typically 5% under the measured ones (in Carrier and Wei, arXiv:cond-mat/0403409), while its gaps are usually too narrow, and its spin splittings have had only one test against measurement (Sakano et al., arXiv:1205.3005)."}, "notes": ["The bands, and so the gap, were made self-consistent with spin–orbit coupling, with no atom moved.", "The crystal has an inversion, which with time reversal keeps every level twofold, so no band's spins are split.", "The remaining notes are on the crystal's structure and ground state.", "The gap of a halide in r²SCAN is typically 25 to 35% too narrow, by our tests."], "values": {"r²SCAN_gap_without_the_coupling_eV": 6.62, "r²SCAN_gap_with_the_coupling_eV": 6.62, "valence_top_at": "M", "conduction_bottom_at": "Γ", "valence_spin_splitting_meV": 0, "valence_spin_splitting_coefficient_α_eV_Å": 0, "conduction_spin_splitting_meV": 0, "conduction_spin_splitting_coefficient_α_eV_Å": 0}, "structure": {"cell": {"a": 5.313, "c": 11.498}, "sites": [["K", "2b", 0, 0, 0], ["Li", "2c", "1/3", "2/3", 0.25], ["Sn", "2d", "2/3", "1/3", 0.25], ["F", "12i", 0.0091, 0.3773, 0.6539]], "relaxed_in": "r²SCAN", "starting_structure": "a calculated one from the Alexandria database"}, "ground_state": {"method": "r²SCAN", "program": "dft", "energy_above_hull_meV_per_atom": 14, "magnetic_order": "none"}, "notes_on_the_results": {"notes": ["Without the coupling, neither edge is a threefold level that lies clear of the other bands, so no split-off energy is given."]}, "run_times": {"this_property": ["r²SCAN+SOC single point with band energies (18 atoms, 48 k-points, with a search for the band edges over many further k-points): 15 s on 16 vCPUs (AMD EPYC)."]}}